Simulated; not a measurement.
{"material": "amorphous SiO₂/largely crystalline HfO₂ with an oxide layer of 75% Zr and 25% La", "family": "dipole layers between amorphous silica and largely crystalline hafnia", "design": {"dopant": "La", "codopant": "Zr", "share": 75}, "added_cations_1e14_per_cm2": {"La": 1.81, "Zr": 5.44}, "method": "Learned potentials made this structure. NEP89 quenched the two films, and PET-MAD relaxed them, and then, with every mass set to 25 u, melted the middle of the stack at 5000 K, held it at 3200 K for 4.5 ps, cooled it to 1400 K in 9 ps and then to 100 K, and relaxed it. r²SCAN at 500 eV (PAW, Γ point, dipole correction) then relaxed it for up to 12 steps, towards 0.12 eV/Å. Atoms tagged 0 stayed where the potentials put them, and those tagged 2 moved as one body. The undoped stacks' and crystalline oxides' values were calculated beforehand in the DFT code, with the same PAW files. A threshold shift is the vacuum step of a blank, which is the same stack with a layer of HfO₂, less this stack's.", "check_against_measurements": "This method missed its check: for six elements, differences between mean shifts were 0.32 V off, where 0.25 was allowed and predicting no change gives 0.44. That supports a large change's direction, and not its size. The other quantities are unchecked. No measured shift was compared for Zr.", "limits": "There is no silicon channel, gate metal or fixed charge, and the layer was put at the interface by hand. The potentials have no explicit long-range electrostatics. PET-MAD's energies favour large dipoles more than r²SCAN's do, so it probably exaggerates differences between layers. The slab's free faces can set its gap. The melt's height is fixed by an assumed volume for each oxide, which the added thickness mostly repeats.", "note": "This is one small glass. Its step scatters from glass to glass by 0.6 to 1.2 V, depending on the layer, so only the mean of many is a prediction. A state's shares are as the DFT code divides it among the atoms, and another division would give other shares.", "zero_of_the_shifts": "The blank only adds HfO₂ to HfO₂, which should shift nothing, yet its vacuum step lies 0.26 ± 0.05 V from that of the stack with no layer, for an unknown cause. So the zero of these shifts is unsure by about that much, and those from the blank were mostly more negative than the measured ones. This layer's mean shift is negative from the blank and positive from the stack with no layer, so the calculation doesn't show which way it moves a threshold.", "threshold_shift_of_all_cells_V": {"mean": -0.254, "standard_error": 0.067, "cells": 128, "mean_from_the_stack_with_no_layer": 0.01}, "r2SCAN": {"vacuum_step_hafnia_less_silica_eV": -0.843, "slab_gap_eV": 3.721, "highest_filled_state_shares": {"Si": 0.0, "O": 0.95, "Hf": 0.03, "Zr": 0.01, "La": 0.0}, "lowest_empty_state_shares": {"Si": 0.41, "O": 0.55, "Hf": 0.0, "Zr": 0.04, "La": 0.0}, "threshold_shift_V": -0.553, "largest_force_left_eV_per_angstrom": 0.063, "dopants": {"La": {"effective_coordination_number": 6.11, "oxygen_bond_angstrom": 2.487, "share_of_its_oxygens_on_Si": 0.33, "share_of_its_oxygens_on_Hf": 0.5}, "Zr": {"effective_coordination_number": 4.6, "oxygen_bond_angstrom": 2.046, "share_of_its_oxygens_on_Si": 0.37, "share_of_its_oxygens_on_Hf": 0.52}}, "Si_O_Si_bridges": 43, "oxygens_on_one_Si": 10, "O_O_bonds": 0}, "structure_from_the_learned_potentials": {"cell_angstrom": [10.5, 10.5, 29.0], "elements": "Si O O Si O O O O O O O O O O Si O O O O Si O Si O Si O O O Si O O Si O Si Si O O O O O Si O O Si Si Si Si Si O O O O O O Si Si O O O Si Si Si Si O O O O O O Si Si O O O O Hf O O Hf Hf O O Hf O O O O O Hf Hf O O Hf Hf O O Hf O O O O O Hf O O O Hf Hf Hf O O Hf O O O Hf O O O O O O O O Hf O Hf Hf Hf Hf O O O O O O O O Hf Hf Hf Hf O O O O Zr Zr Zr O Zr O O O O O La O Zr O O La O Zr O O O O", "tags": "10011111001101001000000010101101100110010001010000011001001111001111100122122122222111111222112121112121222112121222112211221121211122121222111111111111111111111111111", "positions_angstrom": [[5.201, 5.502, 9.76], [6.033, 1.217, 6.208], [3.886, 8.082, 8.524], [3.056, 4.649, 11.781], [1.32, 1.386, 11.978], [10.322, 6.973, 11.356], [10.36, 0.431, 9.568], [6.214, 6.076, 10.784], [4.447, 2.524, 7.935], [1.002, 2.716, 5.172], [2.116, 1.614, 14.854], [9.602, 2.007, 11.28], [8.086, 0.843, 7.894], [1.69, 7.707, 9.741], [3.244, 1.565, 8.465], [6.092, 9.52, 7.741], [1.458, 4.84, 11.679], [9.304, 9.105, 7.943], [6.905, 5.936, 5.937], [1.547, 9.244, 5.775], [5.449, 5.414, 8.187], [9.769, 4.477, 8.404], [0.288, 3.91, 7.304], [2.596, 6.413, 5.898], [6.261, 10.087, 12.554], [10.462, 9.365, 5.496], [8.016, 10.191, 10.215], [6.982, 0.121, 6.911], [3.743, 5.665, 12.855], [3.324, 3.087, 12.311], [2.14, 1.703, 5.786], [9.203, 4.552, 11.49], [3.362, 7.267, 13.259], [4.805, 9.402, 8.712], [7.857, 9.764, 5.842], [8.84, 3.392, 9.136], [2.008, 7.535, 12.445], [8.753, 5.523, 7.714], [1.642, 5.239, 5.3], [2.854, 1.632, 11.572], [5.622, 3.816, 6.036], [9.032, 7.354, 5.88], [8.516, 5.862, 6.15], [7.459, 3.308, 14.341], [4.952, 2.414, 6.384], [0.068, 0.502, 11.248], [9.152, 8.893, 6.308], [4.192, 6.049, 5.879], [2.104, 0.169, 5.234], [2.278, 7.878, 5.193], [9.487, 4.816, 5.289], [2.91, 1.948, 9.986], [0.908, 9.559, 11.32], [5.515, 5.344, 6.552], [2.284, 7.912, 8.276], [5.168, 9.45, 10.275], [2.138, 6.531, 7.453], [2.01, 1.713, 7.422], [8.965, 10.392, 8.925], [1.082, 8.008, 11.217], [0.035, 5.401, 11.063], [8.656, 3.182, 10.729], [3.814, 0.082, 8.302], [1.738, 9.137, 7.379], [0.216, 5.198, 9.479], [9.544, 0.038, 12.529], [3.827, 4.89, 10.312], [3.78, 0.38, 11.969], [4.886, 9.672, 11.861], [0.465, 4.179, 5.714], [3.65, 2.209, 5.437], [4.442, 8.25, 12.517], [7.267, 10.133, 23.762], [2.019, 3.122, 23.779], [4.85, 8.192, 19.151], [2.02, 10.126, 23.767], [4.463, 6.619, 23.828], [1.592, 8.347, 19.45], [5.892, 3.122, 22.288], [9.707, 3.126, 23.825], [7.267, 3.129, 23.755], [0.647, 10.127, 22.296], [9.709, 6.629, 23.819], [4.216, 1.655, 16.635], [0.23, 9.961, 15.712], [4.761, 7.359, 17.34], [0.79, 3.253, 20.092], [6.098, 0.826, 15.922], [8.247, 3.341, 17.162], [2.019, 6.629, 23.778], [4.463, 3.116, 23.823], [0.649, 3.128, 22.304], [2.805, 5.046, 19.813], [8.525, 10.475, 19.279], [10.032, 4.876, 22.01], [10.182, 4.926, 19.187], [2.056, 8.374, 21.816], [6.177, 7.158, 14.502], [3.291, 9.532, 18.928], [5.884, 10.096, 20.158], [7.304, 8.376, 21.811], [6.832, 4.954, 19.648], [10.03, 8.378, 22.004], [0.764, 6.468, 20.194], [2.059, 4.879, 21.823], [8.562, 8.377, 23.393], [3.311, 1.369, 23.401], [7.01, 1.15, 19.72], [3.245, 7.427, 14.838], [7.305, 4.884, 21.806], [1.758, 1.479, 19.591], [4.462, 10.119, 23.826], [8.587, 6.218, 19.606], [9.708, 10.127, 23.818], [8.558, 1.377, 23.39], [7.302, 1.377, 21.804], [0.994, 10.143, 20.275], [6.045, 6.773, 20.233], [10.031, 1.38, 22.006], [4.776, 1.37, 22.004], [9.219, 1.645, 16.692], [6.621, 4.495, 17.714], [4.781, 4.873, 22.013], [3.311, 8.369, 23.401], [6.483, 1.745, 17.861], [4.832, 3.288, 17.849], [8.559, 4.876, 23.393], [6.48, 8.118, 16.281], [5.893, 10.122, 22.293], [8.582, 3.546, 19.222], [6.875, 8.376, 18.36], [1.017, 5.979, 15.446], [2.055, 1.381, 21.816], [4.779, 8.37, 22.01], [9.655, 4.828, 17.272], [7.269, 6.628, 23.772], [8.366, 7.255, 16.305], [0.65, 6.627, 22.301], [5.898, 6.623, 22.298], [3.314, 4.87, 23.406], [8.274, 8.268, 19.691], [3.268, 7.02, 19.793], [4.623, 4.878, 19.118], [5.06, 9.652, 16.018], [7.978, 1.906, 13.724], [2.632, 6.286, 16.513], [7.715, 0.776, 11.903], [3.733, 2.661, 14.888], [7.193, 2.623, 11.081], [9.593, 10.208, 17.316], [5.147, 1.517, 14.25], [7.648, 9.967, 16.217], [3.832, 4.272, 16.287], [8.705, 6.368, 13.589], [8.783, 3.995, 15.066], [10.333, 1.323, 14.442], [1.716, 5.136, 18.19], [6.906, 6.25, 12.986], [6.117, 3.055, 20.179], [1.887, 7.902, 17.44], [2.665, 10.024, 16.486], [1.039, 0.716, 17.92], [9.527, 5.988, 15.427], [6.631, 4.337, 13.431], [3.311, 2.651, 19.118], [10.007, 8.519, 18.68], [6.668, 2.934, 15.716]]}, "structure_after_r2SCAN": {"cell_angstrom": [10.5, 10.5, 29.0], "elements": "Si O O Si O O O O O O O O O O Si O O O O Si O Si O Si O O O Si O O Si O Si Si O O O O O Si O O Si Si Si Si Si O O O O O O Si Si O O O Si Si Si Si O O O O O O Si Si O O O O Hf O O Hf Hf O O Hf O O O O O Hf Hf O O Hf Hf O O Hf O O O O O Hf O O O Hf Hf Hf O O Hf O O O Hf O O O O O O O O Hf O Hf Hf Hf Hf O O O O O O O O Hf Hf Hf Hf O O O O Zr Zr Zr O Zr O O O O O La O Zr O O La O Zr O O O O", "tags": "10011111001101001000000010101101100110010001010000011001001111001111100122122122222111111222112121112121222112121222112211221121211122121222111111111111111111111111111", "positions_angstrom": [[5.123, 5.545, 9.741], [6.033, 1.217, 6.208], [3.886, 8.082, 8.524], [2.969, 4.683, 11.759], [1.272, 1.403, 11.939], [10.243, 7.001, 11.284], [10.317, 0.501, 9.548], [6.122, 6.153, 10.754], [4.447, 2.524, 7.935], [1.002, 2.716, 5.172], [2.033, 1.683, 14.746], [9.542, 2.029, 11.301], [8.086, 0.843, 7.894], [1.675, 7.714, 9.731], [3.244, 1.565, 8.465], [6.092, 9.52, 7.741], [1.366, 4.854, 11.697], [9.304, 9.105, 7.943], [6.905, 5.936, 5.937], [1.547, 9.244, 5.775], [5.449, 5.414, 8.187], [9.769, 4.477, 8.404], [0.288, 3.91, 7.304], [2.596, 6.413, 5.898], [6.205, 10.082, 12.559], [10.462, 9.365, 5.496], [8.0, 10.158, 10.2], [6.982, 0.121, 6.911], [3.645, 5.702, 12.832], [3.25, 3.122, 12.273], [2.14, 1.703, 5.786], [9.119, 4.572, 11.425], [3.272, 7.305, 13.214], [4.805, 9.402, 8.712], [7.857, 9.764, 5.842], [8.851, 3.364, 9.099], [1.906, 7.563, 12.42], [8.753, 5.523, 7.714], [1.642, 5.239, 5.3], [2.803, 1.656, 11.548], [5.622, 3.816, 6.036], [9.032, 7.354, 5.88], [8.516, 5.862, 6.15], [7.36, 3.368, 14.222], [4.952, 2.414, 6.384], [0.008, 0.532, 11.229], [9.152, 8.893, 6.308], [4.192, 6.049, 5.879], [2.104, 0.169, 5.234], [2.278, 7.878, 5.193], [9.487, 4.816, 5.289], [2.877, 1.973, 9.965], [0.828, 9.58, 11.254], [5.515, 5.344, 6.552], [2.284, 7.912, 8.276], [5.169, 9.476, 10.268], [2.138, 6.531, 7.453], [2.01, 1.713, 7.422], [8.951, 10.39, 8.922], [1.006, 8.03, 11.178], [-0.038, 5.424, 11.042], [8.605, 3.179, 10.684], [3.814, 0.082, 8.302], [1.738, 9.137, 7.379], [0.21, 5.203, 9.47], [9.482, 0.049, 12.502], [3.749, 4.933, 10.295], [3.724, 0.397, 11.93], [4.834, 9.694, 11.843], [0.465, 4.179, 5.714], [3.65, 2.209, 5.437], [4.341, 8.272, 12.444], [7.138, 10.203, 23.609], [1.89, 3.192, 23.626], [4.724, 8.261, 19.017], [1.89, 10.197, 23.614], [4.333, 6.689, 23.675], [1.461, 8.41, 19.301], [5.762, 3.192, 22.135], [9.577, 3.196, 23.672], [7.137, 3.2, 23.602], [0.517, 10.198, 22.142], [9.579, 6.7, 23.666], [4.151, 1.724, 16.516], [0.12, 10.018, 15.589], [4.638, 7.452, 17.205], [0.667, 3.318, 19.945], [6.023, 0.9, 15.771], [8.142, 3.406, 17.038], [1.89, 6.7, 23.625], [4.333, 3.187, 23.67], [0.519, 3.199, 22.151], [2.694, 5.091, 19.674], [8.4, 10.519, 19.158], [9.902, 4.947, 21.857], [10.063, 4.998, 19.054], [1.926, 8.445, 21.662], [6.065, 7.186, 14.403], [3.168, 9.601, 18.77], [5.755, 10.175, 20.001], [7.174, 8.447, 21.657], [6.71, 5.034, 19.504], [9.901, 8.448, 21.851], [0.639, 6.539, 20.045], [1.929, 4.95, 21.669], [8.432, 8.448, 23.239], [3.182, 1.44, 23.248], [6.904, 1.217, 19.573], [3.142, 7.524, 14.779], [7.176, 4.955, 21.653], [1.636, 1.541, 19.439], [4.333, 10.19, 23.673], [8.463, 6.286, 19.462], [9.579, 10.198, 23.665], [8.429, 1.447, 23.236], [7.173, 1.448, 21.651], [0.864, 10.214, 20.125], [5.926, 6.847, 20.089], [9.901, 1.451, 21.852], [4.646, 1.441, 21.851], [9.109, 1.703, 16.583], [6.523, 4.566, 17.579], [4.651, 4.944, 21.86], [3.182, 8.439, 23.248], [6.399, 1.813, 17.72], [4.739, 3.349, 17.744], [8.429, 4.947, 23.24], [6.382, 8.19, 16.158], [5.763, 10.193, 22.14], [8.469, 3.61, 19.092], [6.76, 8.439, 18.225], [0.951, 5.972, 15.31], [1.926, 1.452, 21.663], [4.65, 8.441, 21.857], [9.536, 4.907, 17.142], [7.139, 6.699, 23.618], [8.277, 7.33, 16.164], [0.52, 6.698, 22.148], [5.768, 6.694, 22.145], [3.185, 4.941, 23.253], [8.145, 8.33, 19.568], [3.144, 7.082, 19.647], [4.507, 4.97, 18.958], [4.984, 9.729, 15.834], [7.855, 1.928, 13.663], [2.537, 6.316, 16.417], [7.656, 0.773, 11.878], [3.643, 2.741, 14.795], [7.142, 2.591, 10.985], [9.48, 10.247, 17.184], [5.053, 1.613, 14.117], [7.557, 10.024, 16.1], [3.723, 4.343, 16.183], [8.636, 6.429, 13.479], [8.701, 4.045, 14.928], [10.263, 1.422, 14.38], [1.601, 5.186, 18.058], [6.834, 6.31, 12.893], [5.981, 3.124, 20.014], [1.758, 7.944, 17.309], [2.588, 10.034, 16.339], [0.938, 0.774, 17.776], [9.449, 6.053, 15.313], [6.554, 4.381, 13.283], [3.188, 2.747, 18.997], [9.885, 8.576, 18.543], [6.564, 3.024, 15.597]]}, "run_times": ["melt and quench of 2 cells with the learned potential PET-MAD, 64 runs (167 atoms): 2,457 to 5,868 s each on 4 vCPUs (AMD EPYC, Intel Xeon).", "r²SCAN relaxation, 128 runs (167 atoms): 83 to 925 s each on 16 vCPUs (AMD EPYC, Intel Xeon).", "HSE06 single point, 4 runs (167 atoms): 431 to 597 s each on 16 vCPUs (AMD EPYC)."]}